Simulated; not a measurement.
{"formula": "NbAs", "space_group": "I4_1md", "property": "lattice thermal conductivity", "of": {"temperature_K": 300}, "method": {"name": "the phonons' Boltzmann equation with three-phonon, four-phonon and isotope scattering but none by electrons, and wave-like tunnelling between branches, on forces from r²SCAN", "program": "Our DFT code, phono3py 4.13 and FourPhonon 1.3, with our own scripts for the force constants", "known_error": "In our test of r²SCAN near 300 K on 44 crystals that are bonded in three dimensions, it lay typically 13% above single crystals' measured values and 50% above polycrystals', and one in ten was off by a factor of 2. None of those was a metal or a magnet, or held hydrogen."}, "notes": ["The conductivity is a mean over directions, for the perfect lattice as it is at 0 K, whether or not that survives to this temperature.", "The force constants were fitted to the forces in 128 randomly displaced supercells, without the long-range forces of Born charges, which need a gap.", "In r²SCAN the crystal has no gap, or one of under 0.1 eV. Heat that electrons carry, which is most of a good metal's, is left out, and so is their scattering of phonons. In our test, InAs, InSb and black phosphorus, whose calculated gaps are under 0.1 eV, came within 13% of their measured conductivities. Cu, TiC and θ-TaN came within 15% of the lattice's part in published calculations that have that scattering, but W was 4 times as high. Al was about 2 to 3.5 times as high as published even without it.", "The strongest bonds set the cubic forces' share, which says little of a loosely held atom.", "The carriers' medians are weighted by the heat that each mode carries, and that of the free path needn't be the product of the other two. These medians follow whichever modes still carry the heat, so more scattering can raise them.", "Branches are counted from the lowest at each wavevector.", "The phonons' mesh has 3,610 wavevectors, and a listed mode's share of the heat is that of all its equivalent wavevectors together. The modes nearest Γ also stand for the longer waves that the mesh misses, so their shares, and those of the lowest frequencies, depend on the mesh.", "The grains' walls are taken to scatter every phonon.", "The heat capacity and the diffusivity too are the vibrations' alone.", "The supercells' electrons are smeared by 0.2 eV, which weakens any anomaly that comes from the Fermi surface.", "Wavevectors q are in the reciprocal axes of the conventional cell."], "caution": "The crystal's structure or ground state is in some doubt; see the notes after the results.", "structure": {"cell": {"a": 3.458, "c": 11.763}, "sites": [["Nb", "4a", 0, 0, 0], ["As", "4a", 0, 0, 0.4178]], "relaxed_in": "r²SCAN", "starting_structure": "a measured one from the Crystallography Open Database"}, "values": {"conductivity_W_per_m_K": 49, "conductivity_by_axis_W_per_m_K": {"a": 59, "b": 59, "c": 30}, "isotopically_pure_conductivity_W_per_m_K": 49, "conductivity_in_100_nm_grains_W_per_m_K": 27, "lattice_thermal_diffusivity_mm2_per_s": 23, "isochoric_heat_capacity_MJ_per_m3_K": 2.16, "heat_carriers": {"median_free_path_nm": 66, "median_speed_km_per_s": 2.9, "median_lifetime_ps": 25, "percent_of_heat_capacity_that_carries_half_the_heat": 7.1}, "frequency_below_which_heat_is_carried_cm-1": {"50%": 133, "90%": 208}, "percent_of_heat_by_frequency_cm-1": {"0 to 25": 4, "25 to 50": 12, "50 to 75": 9, "75 to 100": 11, "100 to 125": 11, "125 to 150": 12, "150 to 175": 14, "175 to 200": 13, "200 to 225": 9, "225 to 250": 4, "over 250": 1}, "percent_of_heat_by_branch": {"1": 21, "2": 15, "3": 25, "4": 9, "5": 11, "6": 11, "7 to 12": 8}, "modes_that_carry_the_most_heat": [{"branch": 3, "at": "q = (1/19, 0, 0)", "equivalent_wavevectors": 4, "frequency_cm-1": 31, "speed_km_per_s": 6.1, "lifetime_ps": 290, "percent_of_heat": 2.6}, {"branch": 3, "at": "q = (1/19, 0, 1/5)", "equivalent_wavevectors": 8, "frequency_cm-1": 45, "speed_km_per_s": 5.9, "lifetime_ps": 110, "percent_of_heat": 1.7}, {"branch": 1, "at": "q = (1/19, 0, 1/5)", "equivalent_wavevectors": 8, "frequency_cm-1": 24, "speed_km_per_s": 3.1, "lifetime_ps": 360, "percent_of_heat": 1.6}, {"branch": 3, "at": "q = (0, 0, 1/5)", "equivalent_wavevectors": 2, "frequency_cm-1": 31, "speed_km_per_s": 5.5, "lifetime_ps": 380, "percent_of_heat": 1.6}, {"branch": 1, "at": "q = (1/19, 1/19, 0)", "equivalent_wavevectors": 4, "frequency_cm-1": 23, "speed_km_per_s": 3.2, "lifetime_ps": 320, "percent_of_heat": 0.7}, {"branch": 3, "at": "q = (2/19, 0, 1/5)", "equivalent_wavevectors": 8, "frequency_cm-1": 70, "speed_km_per_s": 5.8, "lifetime_ps": 62, "percent_of_heat": 0.7}, {"branch": 1, "at": "q = (2/19, 1/19, 1/5)", "equivalent_wavevectors": 16, "frequency_cm-1": 42, "speed_km_per_s": 3.2, "lifetime_ps": 100, "percent_of_heat": 0.7}, {"branch": 3, "at": "q = (1/19, 0, 2/5)", "equivalent_wavevectors": 8, "frequency_cm-1": 70, "speed_km_per_s": 5.4, "lifetime_ps": 65, "percent_of_heat": 0.6}], "heat_capacity_weighted_anharmonic_linewidth_percent_of_frequency": 0.19, "cubic_forces_at_classical_thermal_displacements_percent_of_harmonic": 13, "four_phonon_percent_of_heat_carrying_phonons_scattering": 8, "tunnelling_percent_of_conductivity": 0}, "ground_state": {"method": "r²SCAN", "program": "our DFT code", "energy_above_hull_meV_per_atom": 0, "magnetic_order": "none"}, "notes_on_the_results": {"notes": ["The conductivity would be 10% higher without four-phonon scattering, and 4% lower in the relaxation-time approximation.", "Our own correction for the longest sound waves, which phono3py's mesh samples poorly, gives 5% of the conductivity.", "A separate calculation of its harmonic spectrum, by frozen waves, found no imaginary mode at its own wavevectors.", "The remaining notes are on the crystal's structure and ground state.", "Only estimates put some other structures of this formula higher, so one may still be lower. They rest partly on a stored DFT result in ABINIT's r²SCAN, shifted by a fit to the scale of our DFT code's r²SCAN, and partly on a structure that a learned potential relaxed, and DFT didn't.", "The ground state's bands, in r²SCAN, touch or overlap only slightly, and that functional can close a real gap."]}, "run_times": {"this_property": ["Drawing of randomly displaced supercells: 1 s on 4 vCPUs (AMD EPYC).", "Our DFT code, r²SCAN single point, 108 runs: from 10 s (20 atoms, 56 k-points) to 71 s (32 atoms, 100 k-points) on 16 vCPUs, summing to 40 min.", "Our DFT code, r²SCAN single point, 24 runs: from 24 s (16 atoms, 60 k-points) to 71 s (16 atoms, 4×4×4 k-mesh) on 4 vCPUs (AMD EPYC), summing to 19 min.", "phono3py and FourPhonon, phonon Boltzmann transport with three-phonon scattering and randomly sampled four-phonon processes, after a fit of force constants to given forces (4 atoms, 3,610 three-phonon q-points): 2.6 min on 16 vCPUs (Intel Xeon).", "Together these used 13 vCPU-hours."]}}